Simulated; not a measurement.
{"formula": "Ba2AuSb2", "space_group": "C2/m", "property": "band gap", "method": {"name": "HSE06, without phonons or spin–orbit coupling, but for the values that name the coupling", "program": "dft", "known_error": "In our tests HSE06 closed several narrow gaps, of up to 0.3 eV, and an optical one of 0.75 eV. A zero can also be false where the real crystal has a lower symmetry."}, "values": {"band_gap_eV": 0.0, "band_gap_with_spin_orbit_eV": 0.0}, "structure": {"cell": {"a": 12.523, "b": 4.759, "c": 12.289, "beta": 111.08}, "sites": [["Ba", "4i", 0.0771, 0, 0.4012], ["Ba", "4i", 0.308, 0, 0.8537], ["Au", "4i", 0.4236, 0, 0.1838], ["Sb", "4i", 0.0544, 0, 0.9151], ["Sb", "4i", 0.3392, 0, 0.3603]], "relaxed_in": "r²SCAN+rVV10", "starting_structure": "a calculated one from the Alexandria database"}, "ground_state": {"method": "r²SCAN+rVV10", "program": "dft", "energy_above_hull_meV_per_atom": 52, "band_gap_eV": 0.0, "band_gap_with_spin_orbit_eV": 0.0, "magnetic_order": "none"}, "notes_on_the_results": {"notes": ["The valence and conduction bands overlap, by at least 0.05 eV.", "When HSE06 is made self-consistent with spin–orbit coupling, any gap is still under 0.05 eV."]}, "run_times": {"this_property": ["HSE06 single point with band energies (10 atoms, 54 k-points, bands at 8 k-points): 32 s on 16 vCPUs (AMD EPYC).", "HSE06+SOC single point with band energies (10 atoms, 54 k-points, bands at 3 k-points): 2.7 min on 32 vCPUs (AMD EPYC).", "Together these used 95 vCPU-minutes."]}}